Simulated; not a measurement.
{"formula": "TiPd5Ge", "space_group": "P4/mmm", "property": "electric field gradients and quadrupole couplings", "method": {"name": "r²SCAN", "program": "our DFT code", "known_error": "In our tests on 74 crystals, 83 quadrupole couplings of various elements lay typically 10% from the measured ones, and within 25% four times in five, though small ones can be far off."}, "notes": ["The gradients are for atoms at rest. Vzz is the tensor's principal value of largest size. A coupling is the size of eQVzz/h, for the isotope's tabulated quadrupole moment Q (Stone, IAEA, INDC(NDS)-0833, 2021). A site's number counts its element's sites in the structure's order."], "caution": "Some of these results are doubtful; see the notes after them.", "structure": {"cell": {"a": 3.955, "c": 6.892}, "sites": [["Ti", "1a", 0, 0, 0], ["Pd", "1c", 0.5, 0.5, 0], ["Pd", "4i", 0, 0.5, 0.2764], ["Ge", "1d", 0.5, 0.5, 0.5]], "relaxed_in": "r²SCAN", "starting_structure": "a calculated one, made by putting other elements into a structure from the Materials Project or the Crystallography Open Database and relaxing it with the learned potential PET-OMat"}, "values": {"sites": {"Ti": {"Vzz_1e21_V_per_m2": 0.11, "asymmetry": 0.0, "Vzz_axis": "along c", "isotope": "49Ti", "quadrupole_coupling_size_MHz": 0.645, "highest_NQR_line_MHz": 0.138}, "Pd1": {"Vzz_1e21_V_per_m2": -6.46, "asymmetry": 0.0, "isotope": "105Pd", "quadrupole_coupling_size_MHz": 103, "highest_NQR_line_MHz": 30.9}, "Pd2": {"Vzz_1e21_V_per_m2": -4.56, "asymmetry": 0.07, "isotope": "105Pd", "quadrupole_coupling_size_MHz": 72.8, "highest_NQR_line_MHz": 21.8}, "Ge": {"Vzz_1e21_V_per_m2": 0.39, "asymmetry": 0.0, "isotope": "73Ge", "quadrupole_coupling_size_MHz": 1.84, "highest_NQR_line_MHz": 0.306}}}, "ground_state": {"method": "r²SCAN", "program": "our DFT code", "energy_above_hull_meV_per_atom": 0, "magnetic_order": "none"}, "notes_on_the_results": {"notes": ["At Ti, a coarser mesh of k-points changes the gradient by 14%.", "The gradient at Pd1 and Pd2 is what is left of large parts that cancel. In our repeats of gradients over 0.3 × 10²¹ V/m² that passed our other checks, our DFT code's and VASP's sizes differed by over a quarter at 3 of 36 sites of Pd and 12 of 55 of Pt.", "At Pd1, Pd2 and Ge, a coarser mesh of k-points may change the gradient by up to a quarter, or by 0.04 × 10²¹ V/m² where it is small."]}, "run_times": {"this_property": ["Our DFT code, r²SCAN single point with electric field gradients (7 atoms, 3,600 k-points): 12 s on 16 vCPUs (AMD EPYC).", "Our DFT code, r²SCAN single point with electric field gradients (7 atoms, 1,728 k-points): 15 s on 4 vCPUs (AMD EPYC).", "Together these used 4.2 vCPU-minutes."]}}